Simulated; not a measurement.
{"formula": "TaNbAuC", "space_group": "R3m", "property": "Mössbauer parameters", "of": {"nucleus": "197Au"}, "method": {"name": "r²SCAN", "program": "dft", "known_error": "Those of linear gold(I) were 11 to 38% too small, and those of square-planar gold(III) up to 1.9 mm/s off, most of all where the measured one is near zero."}, "notes": ["Spin–orbit coupling is left out, which can move the gradients at and beside Ta and Au. In our tests it moved some heavy elements' by next to nothing, and Bi's in Bi₂Se₃ by over half.", "The line was fitted to shifts from −1.47 to +2.45 mm/s, so one outside that range may be further off."], "values": {"sites": {"Au": {"isomer_shift_mm_per_s": null, "quadrupole_splitting_mm_per_s": -4.09, "Vzz_1e21_V_per_m2": -38.6, "asymmetry": 0, "Vzz_axis": "along c"}}}, "structure": {"cell": {"a": 3.139, "c": 20.864}, "sites": [["Ta", "3a", 0, 0, 0], ["Nb", "3a", 0, 0, 0.2178], ["Au", "3a", 0, 0, 0.4401], ["C", "3a", 0, 0, 0.6103]], "relaxed_in": "r²SCAN", "starting_structure": "a calculated one from the Alexandria database"}, "ground_state": {"method": "r²SCAN", "program": "dft", "energy_above_hull_meV_per_atom": 44, "magnetic_order": "none"}, "notes_on_the_results": {"notes": ["The parameters are for atoms at rest. Velocities are for the γ ray of 77.3 keV. The splitting has the sign of eQVzz, for the ground level's tabulated quadrupole moment Q of +547 mb (Stone, IAEA, INDC(NDS)-0833, 2021).", "At Au the isomer shift comes out as +4.14 mm/s.", "By Löwdin's projections in the DFT code, Au's d orbitals hold 9.55 electrons, and dxy + dx²−y² − (dxz + dyz)/2 − dz² is +0.09, with z along the axis of Vzz. These counts move charge from anions to cations, so they compare only between sites with like neighbours, and to about 0.03 electron. A positive imbalance makes Vzz more positive, but uneven p orbitals, which aren't counted, often outweigh it.", "The isomer shift is against a source in Pt, from the density at the nucleus by a straight line that is fitted to the measured shifts of 12 sites. It misses those by nearly a fifth of their range, so the shift isn't given as a value."]}, "run_times": {"this_property": ["r²SCAN single point with electric field gradients (4 atoms, 21,296 k-points): 6.0 min on 4 vCPUs (Intel Xeon).", "r²SCAN single point with electric field gradients on a coarser k-mesh as a check (4 atoms, 8,000 k-points): 1.8 min on 4 vCPUs (Intel Xeon).", "r²SCAN single point (4 atoms, 4,624 k-points): 37 s on 4 vCPUs (AMD EPYC).", "Together these used 33 vCPU-minutes."]}}